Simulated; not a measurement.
{"film": "amorphous In–Ga–Zn oxide (In:Ga:Zn = 1:1:2)", "defect": "an oxygen vacancy", "method": "Plane-wave PAW DFT in VASP 6.6.1, with the potentials In_d, Ga_d_GW, Zn, O and H, at 450 eV, in a periodic amorphous cell of about 72 metal atoms, made self-consistent at the one k-point (¼, ¼, ¼). Each run begins with a rough one in PBEsol, which in a charged cell gives a BRMIX warning, as it starts from neutral atoms. Every run is a single point at a structure that r²SCAN relaxed in our DFT code, in a cell that a learned potential had quenched. A defect's structure is a minimum from a search about one site. It needn't be the lowest there, nor its charge the stable one. The cell has one defect for about 100 O, and a uniform background cancels any charge. Its O are matched to the perfect film's by the least movement, which also names any vacant site, and a distance from the defect is from the nearest of that site and its H. r²SCAN and LAK are meta-GGAs, and HSE06 is a screened hybrid. A quadrupole coupling, as NMR sees it, is C_Q = eQV_zz/h, where V_zz is the largest principal value in size of the electric field gradient at the nucleus, with the atoms at rest and no spin. η is that tensor's asymmetry, from 0 to 1, and near 1 the sign of C_Q means little. Q is 2.85783 for ²H, −25.58 for ¹⁷O, 772 for ¹¹⁵In, 107 for ⁷¹Ga and 122 for ⁶⁷Zn, in mb (Pyykkö, Mol. Phys. 116, 1328, 2018), the last good to 8%. The cores are frozen, so their polarisation is left out. The atoms described are any H, any hydroxyl's O, the nearest metal to any H on metal and, where electrons are trapped, the nearby metal or pair of metals whose spheres gain most s electrons in r²SCAN. Beside an H, those must also match the metals that hold the electrons in our DFT code. If that leaves no O or no metal, the most changed one is added, which is that within 4 Å whose 1s level the defect moves most, up or down. In, Ga and Zn count as bonded to O within 2.65, 2.35 and 2.5 Å, and to H within 2.45, 2.2 and 2.25, and H to O within 1.3.", "film's_making": "The film is modelled by 8 cubic, periodic and stoichiometric cells of 162 atoms, with no surface and no hydrogen of their own. A learned potential cooled each from a melt, at 30 K/ps from 1,900 to 700 K, at no pressure. Most compositions were cooled more slowly, but those like this one then tend to crystallise. r²SCAN relaxed the cells to zero pressure, though a cube keeps a shear stress of about 1 GPa, and aged them: it put a vacancy (neutral, and +2) or a proton at each O, or a hydride beside each metal atom, relaxed, undid that and relaxed again, and kept any form that was over 0.04 eV lower with no O–O or metal–metal bond. A wider search can still find lower ones. A sputtered or ALD film isn't made so, and its structure may differ.", "known_errors": "Against PySCF's r²SCAN with all electrons in 11 small molecules, the gradients at In, Ga and Zn were on average 10 to 12% too small with the usual potentials, and 2 to 4% with semicore ones, which free the next s and p shells. With either they were about 4% too small at O, and 3% too large at H. In four cells of amorphous InGaZnO₄, semicore potentials raised In's by 10%, Ga's by 9% and Zn's by 4%. No value here is corrected for that. In five defects' cells with the usual potentials, a cutoff of 600 eV or four k-points moved an element's in r²SCAN by under 1% on average. No larger cell was tried, and no second code has repeated a film.", "lab_check": "Against seven measured couplings of Zn, Ga and O in crystalline oxides and hydroxides, r²SCAN's median miss was 20%, which misses our bar of 15%, LAK's 20% and HSE06's 18%. r²SCAN's were 20 to 26% too small at three Ga, 43% at the one Zn, and up to 17% too large at three O. With semicore potentials, which we tried afterwards, its median miss was 18%. We found none at In or H, or in a film.", "series": "Quadrupole couplings: oxygen vacancies in amorphous In–Ga–Zn oxide (In:Ga:Zn = 1:1:2)", "cell": {"name": "cell 3, site 109", "atoms_with_no_defect": "In18 Ga18 Zn36 O90", "side_Å": 12.61, "film's_density_g/cm³": 5.67}, "charge": "+2", "metals_about_the_vacant_site_in_the_perfect_film": "In2Zn2", "atoms_within_4_Å_of_the_defect_or_described_below,_by_their_numbers_in_this_cell,_xyz_in_Å": "the vacant site: 0.00 0.00 0.00; Zn 63: 1.90 0.41 -0.35; O 158: 0.95 -1.09 -1.40; O 157: 1.09 1.93 0.61; In 7: -0.25 1.29 1.97; In 16: -1.60 -0.52 -1.77; O 135: -1.45 1.58 -1.55; O 116: 2.45 -1.03 1.14; Zn 50: 1.06 -2.34 1.55; O 147: -3.09 -0.39 0.16; O 143: -1.62 -0.07 2.74; O 74: 0.12 -3.23 0.27; Ga 22: 0.05 2.46 -2.29; O 124: 1.59 1.56 -2.57; Ga 29: 1.24 -2.95 -1.20; O 153: -1.93 2.51 1.31; Zn 61: 1.49 -0.36 -3.16; O 127: -1.77 -2.62 -1.64; Zn 65: -2.67 -1.50 1.87; O 125: -0.59 -0.27 -3.73; O 128: 0.96 0.78 3.58; Zn 42: -3.49 1.38 0.82; O 160: 3.74 0.85 -0.62", "about_this_form": ["A wider search in r²SCAN has since found a lower form at this site and charge.", "The film doesn't go back once this defect is undone, so its changes include a lasting rearrangement."], "nuclei": [{"nucleus": "¹⁷O of atom 158", "is": "the most changed O within 4 Å", "neighbours_(and_how_many_O_each_metal_has)": "Ga at 1.89 Å (4 O), Zn at 1.97 Å (5 O), Zn at 2.06 Å (4 O), In at 2.63 Å (6 O)", "from_the_defect_Å": 2.02, "in_the_perfect_film": "Ga at 1.81 Å (4 O), Zn at 1.93 Å (5 O), Zn at 2.00 Å (4 O)", "moved_from_there_Å": 1.06, "in_the_perfect_film_in_r²SCAN": {"C_Q_MHz": 4.16, "η": 0.86}, "C_Q_MHz": {"r²SCAN": -3.54, "LAK": -3.45, "HSE06": -3.62}, "η": {"r²SCAN": 0.38, "LAK": 0.43, "HSE06": 0.35}}, {"nucleus": "⁶⁷Zn of atom 50", "is": "the most changed metal within 4 Å", "neighbours": "O at 1.82, 1.89 and 1.95 Å; nearest metal Zn at 2.68 Å", "from_the_defect_Å": 3.0, "in_the_perfect_film": "O at 1.89, 1.92, 1.98 and 2.00 Å; nearest metal Zn at 2.84 Å", "moved_from_there_Å": 1.55, "in_the_perfect_film_in_r²SCAN": {"C_Q_MHz": 14.8, "η": 0.95}, "C_Q_MHz": {"r²SCAN": 54.3, "LAK": 55.2, "HSE06": 55.1}, "η": {"r²SCAN": 0.48, "LAK": 0.47, "HSE06": 0.52}}], "other_atoms_within_4_Å": {"columns": "the atom (and its neighbours), its distance from the defect in Å, C_Q in MHz in the perfect film in r²SCAN, the same here in r²SCAN, LAK and HSE06, and η here in r²SCAN", "rows": ["Zn 63 (4 O) 1.97 24.6 16.8 17.2 17.5 0.30", "O 157 (In2Zn, was In3Zn) 2.30 -1.46 6.23 5.86 6.50 0.35", "In 7 (4 O, was 5 O) 2.37 180 542 534 569 0.40", "In 16 (6 O) 2.44 -189 -260 -258 -275 0.55", "O 135 (InGaZn) 2.65 3.90 4.82 4.56 4.98 0.29", "O 116 (In2Zn2, was In2Zn) 2.89 4.65 -2.22 -2.19 -2.31 0.35", "O 147 (In2Zn2) 3.12 -2.29 -2.91 -2.90 -3.05 0.07", "O 143 (InZn3) 3.18 1.17 2.37 2.26 2.45 0.70", "O 74 (Ga2Zn, was GaZn2) 3.24 5.12 4.51 4.24 4.68 0.68", "Ga 22 (4 O) 3.36 16.4 -19.6 -19.7 -20.6 0.47", "O 124 (GaZn2) 3.40 -3.35 -4.17 -4.01 -4.35 0.60", "Ga 29 (4 O) 3.42 19.8 -12.2 -12.2 -12.8 0.84", "O 153 (In2GaZn) 3.43 2.15 2.54 2.41 2.59 0.78", "Zn 61 (5 O) 3.51 14.8 -20.7 -21.2 -21.7 0.88", "O 127 (In2Ga) 3.56 3.29 -3.68 -3.52 -3.84 0.62", "Zn 65 (5 O) 3.59 -26.0 25.9 26.5 26.0 0.70", "O 125 (InGaZn2) 3.79 3.43 3.68 3.54 3.79 0.93", "O 128 (In3, was In4) 3.79 -1.90 4.55 4.24 4.84 0.07", "Zn 42 (4 O) 3.84 -5.7 -10.4 -10.4 -10.7 0.70", "O 160 (GaZn2) 3.88 4.83 4.78 4.52 4.91 0.35"]}, "run_times": ["r²SCAN ground state, with core levels and field gradients, in VASP, 2 runs (161 to 162 atoms): 488 to 491 s each on 16 vCPUs (Intel Xeon).", "LAK ground state, with core levels and field gradients, in VASP (161 atoms): 448 s on 16 vCPUs (AMD EPYC).", "HSE06 ground state, with core levels and field gradients, in VASP (161 atoms): 3,952 s on 16 vCPUs (AMD EPYC)."]}